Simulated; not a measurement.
{"subject": "ZnSe with Sb on 6.25% of the Se sites (1.4×10²¹ cm⁻³)", "series": ["Dopants on 6.25% of the Se sites of ZnSe (1.4×10²¹ cm⁻³)", "Sb on Se in ZnSe"], "host": {"name": "ZnSe", "space_group": "F-43m", "conventional_vectors_ang": {"a": [5.667, 0.0, 0.0], "b": [0.0, 5.667, 0.0], "c": [0.0, 0.0, 5.667]}, "about": "Its lattice was relaxed beforehand in our DFT code, with r²SCAN.", "conduction_edge_at": "Γ", "valence_edge_at": "Γ"}, "cell": {"about": "One neutral dopant in a periodic cell with the undoped lattice, so the dopants form an ordered array, all of them substitutional, with no pairs, clusters or compensating defects. It doesn't show whether so much can be dissolved, or how much of it would be active in a real sample. In particular, one neutral dopant can't form a negative DX centre by taking another's electron.", "formula": "Zn16Se15Sb", "nearest_dopants_apart_ang": 9.8, "vectors_ang": [[-5.667, 5.667, 5.667], [5.667, -5.667, 5.667], [5.667, 5.667, -5.667]]}, "structure": {"method": "r²SCAN in VASP 6.6.1 (our patched build), on a k-mesh of 3×3×3, through Γ, with our own optimiser. PBEsol first relaxed 6 starts with no symmetry in a cell of 64 atoms: the dopant on its site, with its neighbours moved out or in, with a bond broken in either of two ways, and shaken. r²SCAN then relaxed the lowest few there, each with the symmetry that it nearly had, and the best once more with no symmetry and a bond stretched. The lowest, and up to three others that might be lower at this concentration, were then relaxed in this cell. A form with less symmetry is taken only if it's lower by about 0.03 eV. In r²SCAN, a dopant whose valence differs from the replaced atom's began with a moment, and unless one is given lost it, or was lower without it. A hybrid's own relaxation, which wasn't run, might trap a carrier that this leaves free.", "site": "Se site, beside 4 Zn", "point_group": "-43m", "keeps_the_site's_symmetry": true, "dopant's_move_ang": 0.0, "bonds_ang": ["Zn 2.547", "Zn 2.547", "Zn 2.547", "Zn 2.547"], "the_replaced_atom's_bonds_ang": ["Zn 2.454", "Zn 2.454", "Zn 2.454", "Zn 2.454"], "atoms_near_the_dopant_ang": ["Sb 0.000 0.000 0.000", "Zn 1.470 -1.470 1.470", "Zn -1.470 -1.470 -1.470", "Zn 1.470 1.470 -1.470", "Zn -1.470 1.470 1.470", "Se -0.001 -2.858 2.858", "Se -0.001 2.858 -2.858", "Se -2.858 -0.001 2.858", "Se 2.858 2.858 0.001", "Se 2.858 0.001 2.858", "Se -2.858 2.858 -0.001", "Se 0.001 2.858 2.858", "Se 0.001 -2.858 -2.858", "Se 2.858 -0.001 -2.858", "Se 2.858 -2.858 -0.001", "Se -2.858 0.001 -2.858", "Se -2.858 -2.858 0.001"]}, "lattice_strain": {"method": "r²SCAN in VASP 6.6.1 (our patched build): the doped cell's stress, less the undoped cell's and corrected for the plane waves' cutoff and the forces left on its atoms, over the host's stiffness. This is the strain that would free the cell, to first order, averaged over the dopant's orientations. It includes the free carriers' own effect. The bands below are at the undoped lattice, and the gap's further change is the undoped host's under this strain, in r²SCAN.", "known_error": "Against measured lattices, for 17 dopants in Si, Ge, diamond, GaAs, GaSb and two oxides, the median error in the strain over the dopants' density was 0.25 Å³, or 9%, with every sign right, which passed our check. In those oxides, Nb's in SrTiO₃ was 1% too large, and Sn's in In₂O₃ 37% too small. It has no layered host.", "mean_linear_strain_percent": 0.488, "linear_strain_over_the_dopants'_density_ang3": 3.55, "gap's_further_change_eV": -0.063}, "bands": {"method": "Each method is a self-consistent run in VASP 6.6.1 (our patched build) on the structure above, with a Gaussian smearing of 0.08 eV and no spin–orbit coupling. Our own script unfolds its orbitals by projecting them on the host's Bloch states. A doped cell's band edge is where most of the weight of the host's edge state has gone, so the dopant's own states may lie in the gap beyond it. Where the dopant splits degenerate states, an edge or valley is the mean of those that fold onto one k-point of the cell. Changes are from the same cell with no dopant, and an edge's own shift is against the mean potential at the cores of the host's atoms beyond the dopant's neighbours. A share on an atom is that of the weight within all the atoms' spheres. Carriers count as free where over half of their orbital (or 35%, if that gives a whole number of them) lies on the host's few states nearest the edge, or nearly all on its nearest dozen, and the edge itself holds some. Two filled orbitals that share one such state evenly count as one. The plane waves reach 430 eV, with the PAW files Sb_GW, Se_GW and Zn_GW. Levels are from the doped cell's valence edge, and their ranges are over the k-points that were run. The dopant's own are the states with over a quarter of their weight on it, within the energies that were looked at. For these levels, an edge that isn't well defined is taken as the undoped cell's, aligned by the potential at the cores, or, in a cell with no free carriers or partly filled band, as its lowest empty level, if that is higher.", "known_error": "Which of a dopant's carriers are bound, and its own levels, weren't checked against measurements, and one dopant in a cell can't be a mixture of charge states. Mo on 6.25% of In₂O₃'s In sites has no free electrons here in HSE06, though measured Mo-doped films have 2 to 5×10²⁰ cm⁻³. In our tests on F in ZnO and Al in Si, a cutoff of 620 eV with finer grids moved the meta-GGAs' change of gap, Fermi level and mass by at most 1%. For Al in 54 atoms of Si, a finer k-mesh moved HSE06's by 3%, 1% and under 1%. The array's shape matters. For 147 dopants in two shapes of cell, scaled to one concentration, r²SCAN's change of gap differed by a median of 0.012 eV (28% of it), and for one in ten by over 0.04 eV, or more than its own size.", "HSE06, a screened hybrid": {"k_mesh": "2×2×2, shifted off Γ", "spin": "It was started with a moment, and the array's moments are all parallel. An edge's level is the two spins' mean.", "outcome": "The dopant mixes so strongly with the host's valence band that its holes are neither clearly free nor clearly bound, so they are given no number, Fermi level or mass.", "moment_bohr_magnetons": {"in_the_dopant's_sphere": 0.35, "in_its_neighbours'": 0.09}, "undoped_gap_eV": 2.377, "conduction_edge": {"shift_eV": 0.188, "weight_kept_percent": 95, "on_the_dopant_percent": 3.1, "minority_spin_over_majority_eV": 0.01}, "valence_edge": {"note": "It isn't well defined, since the dopant spreads its weight over levels that lie well apart.", "split_in_the_minority_spin_between": [{"shift_eV": -0.335, "weight_percent": 45}, {"shift_eV": 0.749, "weight_percent": 51}]}, "impurity_bands_in_the_gap": [{"spin": "majority", "range_at_its_few_k_points_eV": [-0.16, 0.42], "on_the_dopant_percent": 37, "on_its_neighbours_percent": 15, "can_hold_electrons": 2}, {"spin": "minority", "range_at_its_few_k_points_eV": [0.2, 0.75], "on_the_dopant_percent": 42, "on_its_neighbours_percent": 18, "can_hold_electrons": 3}], "dopant's_own_levels": [{"shell": "p", "spin": "majority", "range_at_its_few_k_points_eV": [-0.16, 0.2], "on_the_dopant_percent": 38}, {"shell": "p", "spin": "minority", "range_at_its_few_k_points_eV": [0.23, 0.57], "on_the_dopant_percent": 42}], "energies_looked_at_eV": [-0.5, 6.1], "notes": ["Its k-mesh is too coarse to give a wide band's mean level or filling, and may part one such band into several entries."]}, "r²SCAN, a meta-GGA": {"k_mesh": "6×6×6, shifted off Γ", "spin": "It was started with a moment, and lost it.", "outcome": "The dopant mixes so strongly with the host's valence band that its holes are neither clearly free nor clearly bound, so they are given no number, Fermi level or mass.", "undoped_gap_eV": 1.85, "conduction_edge": {"shift_eV": 0.203, "weight_kept_percent": 95, "on_the_dopant_percent": 2.9}, "valence_edge": {"note": "It isn't well defined, since the dopant spreads its weight over levels that lie well apart.", "split_between": [{"shift_eV": -0.364, "weight_percent": 37}, {"shift_eV": 0.52, "weight_percent": 60}]}, "impurity_bands_in_the_gap": [{"mean_eV": 0.27, "range_eV": [0.0, 0.52], "filled_percent": 76, "on_the_dopant_percent": 36, "on_its_neighbours_percent": 17, "can_hold_electrons": 4}], "dopant's_own_levels": [{"shell": "p", "lies": "in the gap", "mean_eV": 0.17, "range_eV": [-0.07, 0.48], "filled_percent": 86, "on_the_dopant_percent": 39}], "energies_looked_at_eV": [-0.5, 5.6], "notes": ["It may also have a state with a moment, as another method does. Their energies weren't compared."]}, "TASK, a meta-GGA made for band gaps": {"k_mesh": "6×6×6, shifted off Γ", "spin": "It was started with a moment, and the array's moments are all parallel. An edge's level is the two spins' mean.", "outcome": "The dopant mixes so strongly with the host's valence band that its holes are neither clearly free nor clearly bound, so they are given no number, Fermi level or mass.", "undoped_gap_eV": 2.808, "conduction_edge": {"shift_eV": 0.194, "weight_kept_percent": 95, "on_the_dopant_percent": 2.6, "minority_spin_over_majority_eV": 0.01}, "valence_edge": {"note": "It isn't well defined, since the dopant spreads its weight over levels that lie well apart.", "split_in_the_minority_spin_between": [{"shift_eV": -0.344, "weight_percent": 41}, {"shift_eV": 0.631, "weight_percent": 56}]}, "impurity_bands_in_the_gap": [{"spin": "majority", "mean_eV": 0.27, "range_eV": [0.01, 0.52], "filled_percent": 88, "on_the_dopant_percent": 36, "on_its_neighbours_percent": 18, "can_hold_electrons": 2}, {"spin": "minority", "mean_eV": 0.32, "range_eV": [0.07, 0.63], "filled_percent": 75, "on_the_dopant_percent": 40, "on_its_neighbours_percent": 19, "can_hold_electrons": 3}], "dopant's_own_levels": [{"shell": "p", "lies": "in the gap", "spin": "majority", "mean_eV": 0.17, "range_eV": [-0.07, 0.48], "filled_percent": 93, "on_the_dopant_percent": 39}, {"shell": "p", "lies": "in the gap", "spin": "minority", "mean_eV": 0.31, "range_eV": [0.07, 0.59], "filled_percent": 78, "on_the_dopant_percent": 40}], "energies_looked_at_eV": [-0.5, 6.5]}, "LAK, a meta-GGA made for gaps and bonding": {"k_mesh": "6×6×6, shifted off Γ", "spin": "It was started with a moment, and the array's moments are all parallel. An edge's level is the two spins' mean.", "outcome": "The dopant mixes so strongly with the host's valence band that its holes are neither clearly free nor clearly bound, so they are given no number, Fermi level or mass.", "moment_bohr_magnetons": {"cell": 0.77, "in_the_dopant's_sphere": 0.24, "in_its_neighbours'": 0.07}, "undoped_gap_eV": 2.324, "conduction_edge": {"shift_eV": 0.194, "weight_kept_percent": 94, "on_the_dopant_percent": 2.7, "minority_spin_over_majority_eV": 0.014}, "valence_edge": {"note": "It isn't well defined, since the dopant spreads its weight over levels that lie well apart.", "split_in_the_minority_spin_between": [{"shift_eV": -0.321, "weight_percent": 44}, {"shift_eV": 0.648, "weight_percent": 53}]}, "impurity_bands_in_the_gap": [{"spin": "majority", "mean_eV": 0.24, "range_eV": [-0.02, 0.48], "filled_percent": 94, "on_the_dopant_percent": 36, "on_its_neighbours_percent": 18, "can_hold_electrons": 2}, {"spin": "minority", "mean_eV": 0.36, "range_eV": [0.12, 0.65], "filled_percent": 70, "on_the_dopant_percent": 40, "on_its_neighbours_percent": 20, "can_hold_electrons": 3}], "dopant's_own_levels": [{"shell": "p", "lies": "in the gap", "spin": "majority", "mean_eV": 0.15, "range_eV": [-0.09, 0.44], "filled_percent": 97, "on_the_dopant_percent": 39}, {"shell": "p", "lies": "in the gap", "spin": "minority", "mean_eV": 0.34, "range_eV": [0.12, 0.61], "filled_percent": 74, "on_the_dopant_percent": 41}], "energies_looked_at_eV": [-0.5, 6.0]}}, "run_times": ["PBEsol relaxation of a doped cell in VASP, 6 runs (64 atoms): 483 to 752 s each on 8 vCPUs (AMD EPYC, Intel Xeon).", "r²SCAN relaxation of a doped cell in VASP, 4 runs (64 atoms): 877 to 9,969 s each on 32 vCPUs (AMD EPYC, Intel Xeon).", "r²SCAN relaxation of a doped cell in VASP, 3 runs (32 atoms): 333 to 2,420 s each on 16 vCPUs (AMD EPYC, Intel Xeon).", "r²SCAN bands of the doped cell in VASP (32 atoms): 640 s on 16 vCPUs (AMD EPYC).", "r²SCAN stress of the doped cell in VASP (32 atoms): 1,816 s on 16 vCPUs (Intel Xeon).", "r²SCAN stress of the undoped cell in VASP (32 atoms): 493 s on 16 vCPUs (AMD EPYC).", "r²SCAN bands of the doped cell in VASP (32 atoms): 1,433 s on 32 vCPUs (AMD EPYC).", "r²SCAN bands of the undoped cell in VASP (32 atoms): 495 s on 32 vCPUs (AMD EPYC).", "r²SCAN bands of the undoped cell with carriers in a uniform background in VASP (32 atoms): 381 s on 32 vCPUs (AMD EPYC).", "TASK bands of the doped cell in VASP (32 atoms): 547 s on 32 vCPUs (AMD EPYC).", "TASK bands of the undoped cell in VASP (32 atoms): 371 s on 32 vCPUs (AMD EPYC).", "TASK bands of the undoped cell with carriers in a uniform background in VASP (32 atoms): 654 s on 32 vCPUs (AMD EPYC).", "LAK bands of the doped cell in VASP (32 atoms): 590 s on 32 vCPUs (AMD EPYC).", "LAK bands of the undoped cell in VASP (32 atoms): 304 s on 32 vCPUs (AMD EPYC).", "LAK bands of the undoped cell with carriers in a uniform background in VASP (32 atoms): 801 s on 32 vCPUs (Intel Xeon).", "HSE06 bands of the doped cell in VASP (32 atoms): 2,036 s on 32 vCPUs (AMD EPYC).", "HSE06 bands of the undoped cell in VASP (32 atoms): 1,383 s on 32 vCPUs (AMD EPYC).", "HSE06 bands of the undoped cell with carriers in a uniform background in VASP (32 atoms): 1,270 s on 32 vCPUs (AMD EPYC)."]}